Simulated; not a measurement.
{"property": "core-level binding energies and their shifts (XPS)", "surface": "bare GaN(10-10)", "species": "InMe3 (trimethylindium), after a reaction on the surface. It is split into CH3In (bonded to the surface's Ga and N), CH3 (bonded to the surface's N) and CH3 (bonded to the surface's Ga). Within the adsorbate 2 In–C bonds opened.", "structure_from": "r²SCAN+rVV10 in our DFT code relaxed it, after a search with a learned potential. That search was for the whole adsorbate and met this product on the way, so other products may lie lower, and the barrier to it wasn't calculated. In that functional it lies at -3.51 eV from the clean slab and the free adsorbate.", "series": ["Core levels of the products of the adsorption of the compounds MMe3 on bare GaN(10-10), changing the central atom M", "Core levels of the products of the adsorption of InMe3 on the bare nonpolar faces of hexagonal semiconductors, changing the compound", "Core levels of the products of the adsorption of InMe3 on GaN(10-10), changing how the surface is ended"], "slab": "The slab was cut from the bulk crystal, with 4 bilayers and a bare, relaxed back. The lowest 2 are held. Here its cell has 48 Ga, 48 N, In, 3 C and 9 H in all, on 0.99 nm², which makes 1.01 of the added species per nm².", "definition": "A binding energy is the energy that takes one electron out of that atom's core shell, with the other electrons relaxed and the nuclei held, as in the main line of an X-ray photoelectron spectrum (XPS). It counts from the clean face's vacuum level, with the substrate's own lines held where they are on the clean face, as spectra are aligned in practice. A measured spectrum counts from the sample's Fermi level, and so lies several eV lower, so it's the distances between the lines here, the substrate's included, that compare with one. A shift is this line less the other, so that a positive one is a higher binding energy. Its initial-state part is the change in the depth of the shell's Kohn–Sham level without a hole, and its final-state part is the rest, which is negative where the hole is better screened. Satellites, multiplets and vibrations are left out.", "method": "Plane-wave PAW DFT in VASP 6.6.1, in r²SCAN, HSE06 and PBEsol, all on that one structure, with a cutoff of 450 eV, real-space projectors, Gaussian smearing of 0.05 eV, the Γ point, and the Coulomb kernel cut off across the vacuum. The PAW files are Ga_d, N_GW, In_d, C and H. Each energy is the difference of two self-consistent total energies, with and without the hole (ΔSCF). The hole is spherical and has no spin, and the rest of the core is frozen. The runs have no spin. The electron leaves the slab. Our own classical correction turns the thin slab, with a hole in every cell, into a thick solid with one hole. It treats the hole as a charge in a layered dielectric (after Komsa and Pasquarello, Phys. Rev. Lett. 110, 095505, 2013), whose permittivity is the slab's own answer to a field in r²SCAN. With a hole the bands' fillings are held, with few or no empty bands, so VASP's warnings of too few bands and of their order are expected. The energy is minimised until a step gains under 3 meV, or for at most 16 steps (twice, if those still gain over 30), in PBEsol from the ground state's orbitals, and then in each other functional from the last one's. That aims at the state which grows out of the ground state, though where the hole pulls an empty level down, electrons can drift into it. Charges are Bader's, from critic2, and count the hole's own. They're only a rough guide to a shift, since a hole makes its atom's basin swell, and the border between two atoms of one element moves easily. So a species' gain of Bader electrons overstates what the hole draws from the slab, most of all where its atom is bonded to the surface. A bond here is a distance within about 0.4 Å of the sum of two covalent radii.", "scale": "The calculation gives only differences, so each functional is made to match one measured line of each element, which no shift depends on: In 3d5/2 at 443.9 eV from the Fermi level in indium (as given by the X-Ray Data Booklet), with HSE06 made to match r²SCAN on InMe3 gas instead; C 1s at 290.84 eV in CH4 gas (as given by Wang and Chong, 2025); Ga 2p3/2 at 1116.4 eV from the Fermi level in gallium (as given by the X-Ray Data Booklet), with HSE06 made to match r²SCAN on GaMe3 gas instead; N 1s at 405.52 eV in NH3 gas (as given by Jana and Herbert, 2023). ", "known_errors": "Our lab check was on OH, water and small molecules on oxides, half of them on TiO₂. r²SCAN missed 14 measured shifts between two lines of one element in one sample by 0.30 eV on average, or 11% of their mean size (HSE06 by 0.31 eV and PBEsol by 0.29 eV), and by 1.1 at most, and had the right sign in 14 of the 14 of 0.2 eV or more. It missed 4 distances between lines of unlike elements by 0.34 eV on average, or 0.16% (HSE06 by 0.26 eV and PBEsol by 0.53 eV), and by 0.5 at most. That met our own marks. It had no case like this one, with such a species on this sort of substrate, so these values' errors may be larger. The scale of In and Ga is set in a metallic crystal, and carries over to other materials less well. On such scales r²SCAN's binding energies of gases were off from measurements by -0.1 to +0.1 eV for Sn, -1.2 to -0.3 eV for Ti, -1.1 to -0.3 eV for Cr, +0.3 to +0.4 eV for Fe and +0.2 to +0.9 eV for Co (at most 0.3%), and no other element was tested. A distance between such a line and another element's has that error too, and shifts between like compounds should be surer. On the molecules by which we chose the PAW files, r²SCAN's shifts differed on average from those of all-electron PySCF, whose whole core relaxes, by 0.04 eV for In (2%; 3 molecules; 0.08 eV in the final-state part alone), 0.05 eV for C (1%; 10 molecules; 0.03 eV in the final-state part alone), 0.04 eV for Ga (2%; 4 molecules; 0.29 eV in the final-state part alone) and 0.04 eV for N (1%; 8 molecules; 0.02 eV in the final-state part alone). In tests on a few insulators and semiconductors, a line moved by 0.03 eV on average and 0.16 at most with the holes twice as far apart, at the same coverage (21 holes, in PBEsol); by 0.03 eV on average and 0.10 at most with a thicker slab (9 holes, in PBEsol); by 0.01 eV on average and 0.08 at most with a finer k-mesh (15 holes, in PBEsol); by 0.03 eV on average and 0.13 at most with a cutoff of 600 eV and exact projectors (9 holes, in r²SCAN). Between our thin slabs of one compound, the distance of the substrate's own lines from each other varies by up to about 0.4 eV (0.7 in SrTiO₃). No shift of a surface species from a free molecule was checked against measurements, and such a one also has the error of the face's vacuum level. The lines are for this coverage, and include the field of the species in the other cells. In three PBEsol tests outside metals, a quarter of the coverage moved a line by 0.14 to 0.37 eV, or 14 to 27% of the species' change to the vacuum level. A line also depends on its structure: bonds 0.02 Å shorter moved one molecule's Hf 4f by 0.22 eV.", "substrate": {"about": "Its own lines are of a hole on one atom near the clean slab's middle, which is only 5 Å under its outermost atoms, moved by their initial-state shifts to the mean of that element's atoms there.", "binding_energy_eV": {"Ga 2p3/2": {"r²SCAN": 1121.56, "HSE06": 1121.52, "PBEsol": 1121.49}, "N 1s": {"r²SCAN": 401.79, "HSE06": 401.79, "PBEsol": 402.08}}, "electronic_permittivity_in_the_slab's_middle_in_r²SCAN": 6.0, "change_of_the_vacuum_level_from_the_clean_face's_in_r²SCAN_eV": -0.6}, "lines": [{"line": "In 3d5/2", "atom": "In1", "which_is": "In in CH3In, bonded to C, and to N and Ga of the surface", "atoms_like_it_with_itself": 1, "bond_lengths_ang": {"C": [2.15], "surface N": [2.26], "surface Ga": [2.62]}, "height_over_the_clean_face's_outermost_heavy_atom_ang": 1.9, "binding_energy_eV": {"r²SCAN": 449.91, "HSE06": 449.87, "PBEsol": 449.88}, "shifts": [{"from": "free InMe3's In bonded to 3 C", "eV": {"r²SCAN": -0.59, "HSE06": -0.62, "PBEsol": -0.62}, "initial-state_part_in_r²SCAN_eV": 1.24, "final-state_part_in_r²SCAN_eV": -1.83}], "in_r²SCAN": {"bader_charge_without_and_with_the_hole_e": [0.84, 1.15], "species'_gain_of_bader_electrons_with_the_hole": 0.48, "correction_for_the_hole's_images_already_included_eV": 3.42}}, {"line": "C 1s", "atom": "C2", "which_is": "C in CH3, bonded to 3 H, and to N of the surface", "atoms_like_it_with_itself": 1, "bond_lengths_ang": {"H": [1.09, 1.09, 1.11], "surface N": [1.48]}, "height_over_the_clean_face's_outermost_heavy_atom_ang": 1.4, "binding_energy_eV": {"r²SCAN": 290.73, "HSE06": 290.73, "PBEsol": 290.69}, "shifts": [{"from": "free InMe3's C bonded to 3 H and In", "eV": {"r²SCAN": 1.38, "HSE06": 1.35, "PBEsol": 1.22}, "initial-state_part_in_r²SCAN_eV": 2.44, "final-state_part_in_r²SCAN_eV": -1.06}], "in_r²SCAN": {"bader_charge_without_and_with_the_hole_e": [0.28, -0.79], "species'_gain_of_bader_electrons_with_the_hole": 0.55, "correction_for_the_hole's_images_already_included_eV": 3.37}}, {"line": "C 1s", "atom": "C3", "which_is": "C in CH3, bonded to 3 H, and to Ga of the surface", "atoms_like_it_with_itself": 1, "bond_lengths_ang": {"H": [1.09, 1.09, 1.09], "surface Ga": [1.98]}, "height_over_the_clean_face's_outermost_heavy_atom_ang": 2.0, "binding_energy_eV": {"r²SCAN": 288.26, "HSE06": 288.2, "PBEsol": 288.37}, "shifts": [{"from": "free InMe3's C bonded to 3 H and In", "eV": {"r²SCAN": -1.09, "HSE06": -1.18, "PBEsol": -1.1}, "initial-state_part_in_r²SCAN_eV": 0.28, "final-state_part_in_r²SCAN_eV": -1.37}], "in_r²SCAN": {"bader_charge_without_and_with_the_hole_e": [-0.37, -1.23], "species'_gain_of_bader_electrons_with_the_hole": 0.36, "correction_for_the_hole's_images_already_included_eV": 3.48}}, {"line": "C 1s", "atom": "C4", "which_is": "C in CH3In, bonded to 3 H and In", "atoms_like_it_with_itself": 1, "bond_lengths_ang": {"H": [1.09, 1.09, 1.09], "In": [2.15]}, "height_over_the_clean_face's_outermost_heavy_atom_ang": 3.5, "binding_energy_eV": {"r²SCAN": 288.94, "HSE06": 288.95, "PBEsol": 289.05}, "shifts": [{"from": "free InMe3's C bonded to 3 H and In", "eV": {"r²SCAN": -0.41, "HSE06": -0.44, "PBEsol": -0.42}, "initial-state_part_in_r²SCAN_eV": 1.08, "final-state_part_in_r²SCAN_eV": -1.49}], "in_r²SCAN": {"bader_charge_without_and_with_the_hole_e": [-0.38, -1.22], "species'_gain_of_bader_electrons_with_the_hole": 0.39, "correction_for_the_hole's_images_already_included_eV": 3.74}}, {"line": "Ga 2p3/2", "atom": "Ga5", "which_is": "surface Ga bonded to 3 N, and to C of the species", "atoms_like_it_with_itself": 1, "bond_lengths_ang": {"N": [1.89, 2.02, 2.02], "species C": [1.98]}, "height_over_the_clean_face's_outermost_heavy_atom_ang": 0.2, "binding_energy_eV": {"r²SCAN": 1121.03, "HSE06": 1120.96, "PBEsol": 1120.99}, "shifts": [{"from": "the substrate's own line", "eV": {"r²SCAN": -0.53, "HSE06": -0.55, "PBEsol": -0.5}, "initial-state_part_in_r²SCAN_eV": -0.62, "final-state_part_in_r²SCAN_eV": 0.09}], "in_r²SCAN": {"bader_charge_without_and_with_the_hole_e": [1.51, 1.81], "correction_for_the_hole's_images_already_included_eV": 3.23}}, {"line": "N 1s", "atom": "N6", "which_is": "surface N bonded to 3 Ga, and to C of the species", "atoms_like_it_with_itself": 1, "bond_lengths_ang": {"Ga": [1.96, 1.97, 1.98], "species C": [1.48]}, "height_over_the_clean_face's_outermost_heavy_atom_ang": 0.1, "binding_energy_eV": {"r²SCAN": 402.76, "HSE06": 402.79, "PBEsol": 403.02}, "shifts": [{"from": "the substrate's own line", "eV": {"r²SCAN": 0.97, "HSE06": 1.0, "PBEsol": 0.94}, "initial-state_part_in_r²SCAN_eV": 0.58, "final-state_part_in_r²SCAN_eV": 0.39}], "in_r²SCAN": {"bader_charge_without_and_with_the_hole_e": [-1.4, -1.25], "correction_for_the_hole's_images_already_included_eV": 3.23}}, {"line": "Ga 2p3/2", "atom": "Ga7", "which_is": "surface Ga bonded to 3 N, and to In of the species", "atoms_like_it_with_itself": 1, "bond_lengths_ang": {"N": [1.94, 1.97, 1.97], "species In": [2.62]}, "height_over_the_clean_face's_outermost_heavy_atom_ang": 0.1, "binding_energy_eV": {"r²SCAN": 1121.8, "HSE06": 1121.77, "PBEsol": 1121.75}, "shifts": [{"from": "the substrate's own line", "eV": {"r²SCAN": 0.24, "HSE06": 0.25, "PBEsol": 0.26}, "initial-state_part_in_r²SCAN_eV": 0.46, "final-state_part_in_r²SCAN_eV": -0.22}], "in_r²SCAN": {"bader_charge_without_and_with_the_hole_e": [1.22, 1.34], "correction_for_the_hole's_images_already_included_eV": 3.28}}, {"line": "N 1s", "atom": "N8", "which_is": "surface N bonded to 3 Ga, and to In of the species", "atoms_like_it_with_itself": 1, "bond_lengths_ang": {"Ga": [1.84, 1.96, 1.97], "species In": [2.26]}, "height_over_the_clean_face's_outermost_heavy_atom_ang": 0.0, "binding_energy_eV": {"r²SCAN": 401.77, "HSE06": 401.77, "PBEsol": 402.06}, "shifts": [{"from": "the substrate's own line", "eV": {"r²SCAN": -0.02, "HSE06": -0.02, "PBEsol": -0.02}, "initial-state_part_in_r²SCAN_eV": 0.07, "final-state_part_in_r²SCAN_eV": -0.09}], "in_r²SCAN": {"bader_charge_without_and_with_the_hole_e": [-1.57, -1.33], "correction_for_the_hole's_images_already_included_eV": 3.2}}], "agreement_of_the_functionals": {"shifts_whose_sign_they_agree_on": 7, "shifts_whose_sign_they_disagree_on": 0, "other_shifts_within_0.1_eV_of_zero_in_one_or_more": 1, "their_mean_span": "0.06 eV, or 9% of the shifts' mean size"}, "clean_face's_top_atoms'_binding_energies_in_r²SCAN_eV": ["N bonded to 3 Ga, 0.0 Å deep: 400.98", "Ga bonded to 3 N, 0.3 Å deep: 1122.21", "Ga bonded to 4 N, 0.8 Å deep: 1121.22", "N bonded to 4 Ga, 0.9 Å deep: 402.21"], "structure": {"about": "In Å, with z along the outward normal. The atoms with lines are numbered, and the rest of the species and the slab's nearest atoms follow.", "cell_ang": [[10.845, 0.0, 0.0], [-4.937, 9.095, 0.0], [0.0, 0.0, 24.0]], "atoms": ["In1 0.00 0.00 0.00", "C2 -2.07 3.88 -0.45", "C3 -3.35 -0.34 0.13", "C4 0.55 -1.31 1.61", "Ga5 -3.69 0.27 -1.72", "N6 -1.80 3.41 -1.83", "Ga7 -0.86 1.68 -1.82", "N8 0.64 -1.09 -1.87", "H -1.15 4.03 0.11", "H -2.72 3.18 0.08", "H -2.60 4.85 -0.44", "H -2.63 -1.16 0.17", "H -4.27 -0.71 0.59", "H -3.01 0.50 0.75", "H 1.63 -1.46 1.58", "H 0.27 -0.93 2.59", "H 0.05 -2.27 1.44", "Ga 1.51 -2.69 -2.17", "N -4.59 1.93 -1.88", "N -1.99 0.42 -2.78", "Ga 1.78 0.23 -2.77", "Ga -0.68 4.74 -2.75", "Ga -1.10 -1.29 -2.78", "N 0.81 1.92 -2.82", "Ga -3.53 3.15 -2.76", "N -4.74 -1.11 -2.76", "N -2.10 -2.65 -1.92", "N 0.54 -4.17 -2.79", "N 3.29 -2.66 -2.77", "N 0.97 4.94 -1.88", "Ga -6.25 1.69 -2.68", "N -7.41 0.40 -1.89", "N -0.73 -1.87 -4.64", "N 2.05 -0.36 -4.64", "N -0.43 4.19 -4.62", "Ga -6.52 -1.17 -2.16", "Ga -2.28 0.96 -4.61", "N -3.19 2.69 -4.63", "Ga 1.84 3.37 -2.18", "Ga -3.84 -2.81 -2.67", "Ga 0.49 2.47 -4.68"]}, "run_times": ["the ground state of a slab in VASP, in PBEsol and then r²SCAN and then HSE06, with its answer to a field (109 atoms): 1,661 s on 16 vCPUs (Intel Xeon).", "a core hole of a slab in VASP, in PBEsol and then r²SCAN and then HSE06, 8 runs (109 atoms): 863 to 1,693 s each on 16 vCPUs (AMD EPYC, Intel Xeon)."]}